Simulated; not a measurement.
{"formula": "La4Ag3Zn2", "space_group": "P-3m1", "property": "orbital make-up of the electronic states", "method": {"name": "r²SCAN, with Löwdin's projections of the states", "program": "our DFT code", "known_error": "In our tests on 61 crystals, our DFT code and VASP agreed within 0.05 eV on a centre and 1 point on a share nine times in ten, but another choice of orbitals often changes a share by 10 to 60% of itself, and typically moves a centre by 0.1 eV, or by 0.3 for an early metal's d and 0.7 for a metal's p."}, "notes": ["Our DFT code projects the states on free atoms' orbitals, made orthogonal by Löwdin's method, and our own script averages over energy, so counts and shares are approximate.", "A shell's centre is the mean energy of the middle 80% of its filled states, over all its element's atoms, and its marks are the means around their 10% and 90% points. Its count includes its share of the bonds, so a formally empty shell has one too.", "In our tests against measurement (in arXiv:1505.05245 and arXiv:2007.11150), r²SCAN put the d states of Zn and Cd 1.6 to 3.2 eV too high.", "Energies are from the Fermi level, and states are counted down to −12 eV, or −17 for La 5d and Zn 3d. A shell may have gaps between its marks, so its centre is a mean and needn't be a level. Weight in a distant band can pull a mark far out, and the centre too.", "Densities of states are of both spins, and are converged to about 5%, except beside narrow peaks and in dips. Those at the Fermi level are averaged over about 0.1 eV, so beside a steep edge they take in its tail.", "The rest of the states lies in shells that aren't named, such as most elements' outer s, or in no orbital, as between the atoms. Most metals' empty p shells aren't projected on, so their neighbours' counts and shares take in part of that weight.", "The d shell of La is wide enough to take in part of the neighbours' states, so its weight in the filled states and at the Fermi level can be too high.", "The f shell of La is empty in the free atom, so its count is mixed in from other states, and its weight in the filled states and at the Fermi level depends much on the projection."], "structure": {"cell": {"a": 5.22, "c": 9.75}, "sites": [["La", "2c", 0, 0, 0.3427], ["La", "2d", "1/3", "2/3", 0.1131], ["Ag", "1a", 0, 0, 0], ["Ag", "2d", "1/3", "2/3", 0.4999], ["Zn", "2d", "1/3", "2/3", 0.7814]], "relaxed_in": "r²SCAN", "starting_structure": "a calculated one from the Alexandria database"}, "values": {"filled_shells": {"La 5d": {"electrons_per_atom": 2.5, "centre_eV": -1.65, "lower_mark_eV": -4.8, "upper_mark_eV": -0.2}, "La 4f": {"electrons_per_atom": 0.2, "centre_eV": -1.23, "lower_mark_eV": -4.8, "upper_mark_eV": -0.1}, "Ag 4d": {"electrons_per_atom": 9.7, "centre_eV": -4.89, "lower_mark_eV": -5.3, "upper_mark_eV": -4.1}, "Zn 3d": {"electrons_per_atom": 9.9, "centre_eV": -7.32, "lower_mark_eV": -7.4, "upper_mark_eV": -7.3}}, "states_at_the_fermi_level_per_eV_per_atom": 0.76, "mean_states_per_eV_per_atom_in_ranges_from_the_fermi_level": {"−1.5 to 0 eV": 0.67, "−0.3 to 0 eV": 0.91, "0 to 0.3 eV": 0.79, "0 to 1.5 eV": 1.02}, "shares_at_the_fermi_level_percent": {"La 5d": 67, "La 4f": 8, "Ag 4d": 3, "the rest": 22}, "states_at_the_fermi_level_per_eV_per_atom_of_its_element": {"La 5d": 1.15, "La 4f": 0.13, "Ag 4d": 0.068, "Zn 3d": 0.014}}, "ground_state": {"method": "r²SCAN", "program": "our DFT code", "energy_above_hull_meV_per_atom": 80, "magnetic_order": "none"}, "notes_on_the_results": {"notes": ["Within 1.5 eV of the Fermi level the density of states, per eV and atom and averaged over about 0.1 eV, is highest (1.58) at the upper end of that range. Within 1.5 eV of the Fermi level it is lowest (0.37) at the lower end of that range."]}, "run_times": {"this_property": ["Our DFT code, r²SCAN single point with density of states (9 atoms, 256 k-points, 1,575-point k-mesh for the density of states): 15 s on 16 vCPUs (AMD EPYC)."]}}